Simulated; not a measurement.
{"material": "amorphous SiO₂/largely crystalline HfO₂ with an oxide layer of 75% Li and 25% Na", "family": "dipole layers between amorphous silica and largely crystalline hafnia", "design": {"dopant": "Li", "codopant": "Na", "share": 25}, "added_cations_1e14_per_cm2": {"Li": 5.44, "Na": 1.81}, "method": "Learned potentials made this structure. NEP89 quenched the two films, and PET-MAD relaxed them, and then, with every mass set to 25 u, melted the middle of the stack at 5000 K, held it at 3200 K for 4.5 ps, cooled it to 1400 K in 9 ps and then to 100 K, and relaxed it. r²SCAN at 500 eV (PAW, Γ point, dipole correction) then relaxed it for up to 12 steps, towards 0.12 eV/Å. Atoms tagged 0 stayed where the potentials put them, and those tagged 2 moved as one body. The undoped stacks' and crystalline oxides' values were calculated beforehand in the DFT code, with the same PAW files. A threshold shift is the vacuum step of a blank, which is the same stack with a layer of HfO₂, less this stack's.", "check_against_measurements": "This method missed its check: for six elements, differences between mean shifts were 0.32 V off, where 0.25 was allowed and predicting no change gives 0.44. That supports a large change's direction, and not its size. The other quantities are unchecked. No measured shift was compared for Li. No measured shift was compared for Na.", "limits": "There is no silicon channel, gate metal or fixed charge, and the layer was put at the interface by hand. The potentials have no explicit long-range electrostatics. PET-MAD's energies favour large dipoles more than r²SCAN's do, so it probably exaggerates differences between layers. The slab's free faces can set its gap. The melt's height is fixed by an assumed volume for each oxide, which the added thickness mostly repeats.", "note": "This is one small glass. Its step scatters from glass to glass by 0.6 to 1.2 V, depending on the layer, so only the mean of many is a prediction. A state's shares are as the DFT code divides it among the atoms, and another division would give other shares.", "zero_of_the_shifts": "The blank only adds HfO₂ to HfO₂, which should shift nothing, yet its vacuum step lies 0.26 ± 0.05 V from that of the stack with no layer, for an unknown cause. So the zero of these shifts is unsure by about that much, and those from the blank were mostly more negative than the measured ones.", "threshold_shift_of_all_cells_V": {"mean": -1.028, "standard_error": 0.078, "cells": 127, "mean_from_the_stack_with_no_layer": -0.762}, "r2SCAN": {"vacuum_step_hafnia_less_silica_eV": -0.828, "slab_gap_eV": 3.736, "highest_filled_state_shares": {"O": 0.94, "Si": 0.04, "Hf": 0.0, "Li": 0.02, "Na": 0.0}, "lowest_empty_state_shares": {"O": 0.4, "Si": 0.0, "Hf": 0.57, "Li": 0.03, "Na": 0.0}, "threshold_shift_V": -0.147, "largest_force_left_eV_per_angstrom": 0.106, "dopants": {"Li": {"effective_coordination_number": 3.08, "oxygen_bond_angstrom": 1.965, "share_of_its_oxygens_on_Si": 0.38, "share_of_its_oxygens_on_Hf": 0.69}, "Na": {"effective_coordination_number": 2.81, "oxygen_bond_angstrom": 2.323, "share_of_its_oxygens_on_Si": 1.0, "share_of_its_oxygens_on_Hf": 0.17}}, "Si_O_Si_bridges": 41, "oxygens_on_one_Si": 14, "O_O_bonds": 0}, "structure_from_the_learned_potentials": {"cell_angstrom": [10.5, 10.5, 28.0], "elements": "O O O O O O Si O Si Si Si O O O O O Si Si Si O O O O O O Si Si Si O O O Si O O O O Si O O O O Si O O O O Si Si O O Si Si O O Si O O O O O Si Si Si Si O O O Si O O O Si O O Hf O O Hf O Hf O O O Hf O Hf O O O O Hf O Hf Hf Hf Hf O O O O O O Hf O O O Hf O Hf O O O O Hf O O Hf Hf O O O Hf O O Hf O Hf O O O Hf Hf O O O Hf Hf O O O O Hf O O Li O Li Li Na O O Li Li Na Li O", "tags": "101110011011010001010010011000100001011110010000100011110011111001010101211122122221221112212111211211222111121122221212211221122111221221112221111111111111", "positions_angstrom": [[7.734, 2.445, 10.109], [5.072, 6.774, 6.615], [3.238, 7.304, 11.153], [5.986, 6.328, 11.977], [0.817, 8.118, 12.008], [7.881, 7.636, 6.278], [1.552, 8.604, 6.62], [5.527, 9.302, 10.397], [2.508, 4.4, 12.976], [4.148, 9.952, 6.453], [9.148, 0.842, 13.268], [4.086, 4.621, 12.592], [2.979, 3.093, 6.522], [2.518, 0.91, 14.519], [3.766, 5.393, 8.345], [9.77, 1.144, 8.71], [4.413, 2.364, 6.754], [4.93, 10.464, 11.401], [8.202, 1.289, 9.114], [4.535, 9.892, 12.813], [1.189, 4.68, 8.104], [5.832, 3.13, 6.446], [1.581, 0.234, 12.22], [2.469, 7.542, 7.485], [9.342, 5.638, 5.557], [1.703, 6.904, 11.326], [1.578, 1.428, 13.342], [9.357, 4.074, 6.004], [6.7, 7.83, 8.47], [0.802, 9.751, 7.484], [1.214, 6.758, 9.781], [0.252, 5.694, 8.965], [4.373, 0.968, 5.906], [9.897, 6.681, 7.965], [2.63, 5.498, 6.022], [7.707, 7.97, 10.946], [3.447, 0.871, 8.907], [8.383, 2.111, 12.557], [0.629, 9.778, 10.012], [6.432, 3.77, 11.926], [1.574, 5.434, 12.072], [7.42, 2.819, 6.726], [1.883, 1.278, 8.724], [6.123, 4.775, 17.944], [0.444, 3.66, 5.916], [4.423, 2.023, 8.342], [1.805, 4.212, 6.647], [0.62, 0.262, 8.723], [8.148, 0.209, 14.325], [3.784, 10.035, 8.046], [9.432, 7.019, 6.425], [6.34, 7.835, 6.892], [2.018, 2.869, 12.693], [9.79, 4.974, 9.975], [6.954, 8.854, 9.796], [2.701, 7.972, 14.325], [8.34, 2.939, 5.318], [7.462, 1.465, 7.659], [0.982, 3.006, 16.924], [3.758, 0.62, 10.467], [5.689, 4.938, 12.819], [7.354, 7.213, 12.365], [4.489, 4.69, 17.699], [3.541, 6.37, 7.07], [8.438, 3.956, 7.402], [7.767, 10.243, 9.526], [2.795, 9.296, 5.748], [7.092, 2.348, 11.616], [5.598, 9.187, 6.328], [9.568, 10.194, 12.164], [0.24, 7.899, 5.881], [0.515, 9.673, 11.625], [7.744, 3.076, 20.664], [7.076, 8.054, 13.737], [2.254, 6.73, 18.594], [0.712, 6.302, 16.889], [7.743, 10.077, 20.665], [3.905, 1.323, 21.161], [2.41, 8.039, 16.869], [1.24, 6.572, 22.257], [7.787, 1.325, 22.622], [10.272, 6.574, 20.863], [10.271, 3.073, 20.865], [7.345, 3.159, 18.596], [2.534, 4.822, 22.633], [1.24, 3.072, 22.257], [0.843, 9.991, 16.607], [8.755, 9.787, 17.045], [3.772, 1.042, 19.091], [7.787, 4.824, 22.62], [6.494, 3.071, 22.251], [3.523, 10.361, 16.987], [9.157, 4.823, 21.149], [2.224, 2.857, 18.481], [8.026, 6.118, 14.932], [5.297, 10.334, 18.046], [0.094, 1.322, 22.677], [0.944, 8.32, 18.9], [6.545, 1.336, 18.45], [5.348, 1.321, 22.682], [3.928, 3.23, 17.394], [9.344, 7.773, 15.399], [1.24, 10.071, 22.257], [0.093, 4.823, 22.679], [2.494, 6.576, 20.675], [8.967, 2.641, 17.755], [10.174, 4.389, 17.441], [8.672, 4.934, 18.918], [2.318, 6.456, 15.56], [10.27, 10.072, 20.866], [0.014, 1.518, 13.84], [2.215, 4.8, 14.484], [5.018, 10.072, 20.87], [6.494, 6.571, 22.25], [2.535, 1.325, 22.634], [5.347, 8.321, 22.682], [2.474, 9.655, 15.502], [9.157, 1.322, 21.149], [1.132, 1.172, 18.78], [2.492, 3.077, 20.674], [7.745, 6.576, 20.664], [7.211, 6.914, 18.528], [3.595, 8.373, 19.099], [2.535, 8.324, 22.631], [3.907, 8.322, 21.16], [8.9, 7.926, 18.815], [10.192, 8.36, 17.189], [5.347, 4.822, 22.682], [7.786, 8.324, 22.619], [1.267, 4.74, 18.799], [2.193, 9.993, 18.592], [7.658, 9.174, 15.513], [0.093, 8.321, 22.679], [5.018, 3.072, 20.87], [6.287, 5.087, 14.29], [6.494, 10.071, 22.251], [9.158, 8.322, 21.149], [7.173, 7.11, 16.538], [3.8, 5.136, 19.109], [8.484, 6.166, 12.878], [5.019, 6.571, 20.868], [3.905, 4.822, 21.161], [2.492, 10.078, 20.675], [6.294, 8.661, 18.646], [5.414, 0.108, 14.295], [5.94, 10.009, 16.104], [3.981, 5.678, 10.13], [2.87, 7.908, 9.341], [9.801, 4.473, 12.093], [6.054, 1.136, 11.683], [3.795, 5.855, 16.773], [3.863, 8.161, 12.739], [10.415, 1.324, 17.162], [7.754, 5.256, 9.293], [7.957, 9.746, 18.752], [9.114, 4.798, 15.774]]}, "structure_after_r2SCAN": {"cell_angstrom": [10.5, 10.5, 28.0], "elements": "O O O O O O Si O Si Si Si O O O O O Si Si Si O O O O O O Si Si Si O O O Si O O O O Si O O O O Si O O O O Si Si O O Si Si O O Si O O O O O Si Si Si Si O O O Si O O O Si O O Hf O O Hf O Hf O O O Hf O Hf O O O O Hf O Hf Hf Hf Hf O O O O O O Hf O O O Hf O Hf O O O O Hf O O Hf Hf O O O Hf O O Hf O Hf O O O Hf Hf O O O Hf Hf O O O O Hf O O Li O Li Li Na O O Li Li Na Li O", "tags": "101110011011010001010010011000100001011110010000100011110011111001010101211122122221221112212111211211222111121122221212211221122111221221112221111111111111", "positions_angstrom": [[7.76, 2.434, 10.118], [5.072, 6.774, 6.615], [3.187, 7.32, 11.173], [5.985, 6.252, 11.781], [0.708, 8.064, 11.971], [7.881, 7.636, 6.278], [1.552, 8.604, 6.62], [5.53, 9.266, 10.419], [2.516, 4.33, 12.868], [4.148, 9.952, 6.453], [9.174, 0.822, 13.251], [4.047, 4.582, 12.349], [2.979, 3.093, 6.522], [2.592, 0.82, 14.465], [3.766, 5.393, 8.345], [9.77, 1.144, 8.71], [4.413, 2.364, 6.754], [4.933, 10.444, 11.408], [8.202, 1.289, 9.114], [4.473, 9.913, 12.812], [1.189, 4.68, 8.104], [5.832, 3.13, 6.446], [1.591, 0.127, 12.219], [2.469, 7.542, 7.485], [9.342, 5.638, 5.557], [1.662, 6.878, 11.334], [1.627, 1.354, 13.301], [9.357, 4.074, 6.004], [6.7, 7.83, 8.47], [0.802, 9.751, 7.484], [1.216, 6.744, 9.773], [0.252, 5.694, 8.965], [4.373, 0.968, 5.906], [9.897, 6.681, 7.965], [2.63, 5.498, 6.022], [7.736, 7.937, 10.883], [3.447, 0.871, 8.907], [8.403, 2.1, 12.567], [0.638, 9.756, 9.989], [6.428, 3.707, 11.912], [1.528, 5.391, 12.054], [7.42, 2.819, 6.726], [1.883, 1.278, 8.724], [5.887, 4.685, 17.818], [0.444, 3.66, 5.916], [4.423, 2.023, 8.342], [1.805, 4.212, 6.647], [0.62, 0.262, 8.723], [8.213, 0.164, 14.317], [3.784, 10.035, 8.046], [9.432, 7.019, 6.425], [6.34, 7.835, 6.892], [2.046, 2.783, 12.606], [9.777, 4.971, 9.958], [6.952, 8.855, 9.788], [2.497, 7.868, 14.217], [8.34, 2.939, 5.318], [7.462, 1.465, 7.659], [0.781, 2.91, 16.8], [3.775, 0.613, 10.458], [5.63, 4.909, 12.676], [7.307, 7.165, 12.27], [4.259, 4.567, 17.574], [3.541, 6.37, 7.07], [8.438, 3.956, 7.402], [7.757, 10.242, 9.506], [2.795, 9.296, 5.748], [7.11, 2.302, 11.617], [5.598, 9.187, 6.328], [9.554, 10.208, 12.103], [0.24, 7.899, 5.881], [0.483, 9.629, 11.594], [7.502, 2.939, 20.55], [6.936, 8.02, 13.601], [2.032, 6.606, 18.481], [0.5, 6.169, 16.756], [7.501, 9.94, 20.55], [3.663, 1.185, 21.047], [2.187, 7.937, 16.736], [0.998, 6.434, 22.142], [7.545, 1.187, 22.507], [10.03, 6.436, 20.748], [10.029, 2.936, 20.75], [7.132, 3.057, 18.476], [2.292, 4.685, 22.518], [0.998, 2.934, 22.142], [0.595, 9.884, 16.503], [8.494, 9.676, 16.965], [3.544, 0.928, 18.965], [7.545, 4.687, 22.505], [6.252, 2.934, 22.136], [3.3, 10.218, 16.877], [8.915, 4.685, 21.034], [2.025, 2.757, 18.354], [7.867, 6.072, 14.854], [5.079, 10.25, 17.928], [-0.148, 1.185, 22.563], [0.717, 8.194, 18.756], [6.312, 1.251, 18.358], [5.106, 1.184, 22.568], [3.718, 3.114, 17.205], [9.148, 7.716, 15.281], [0.998, 9.934, 22.143], [-0.149, 4.686, 22.564], [2.252, 6.438, 20.561], [8.759, 2.52, 17.664], [9.959, 4.274, 17.344], [8.433, 4.822, 18.791], [2.093, 6.352, 15.451], [10.028, 9.934, 20.751], [0.067, 1.46, 13.813], [2.347, 4.685, 14.402], [4.776, 9.935, 20.755], [6.252, 6.434, 22.136], [2.293, 1.188, 22.519], [5.105, 8.184, 22.568], [2.211, 9.517, 15.422], [8.915, 1.185, 21.035], [0.921, 1.073, 18.665], [2.25, 2.939, 20.559], [7.503, 6.438, 20.549], [6.961, 6.805, 18.415], [3.349, 8.225, 18.983], [2.293, 8.187, 22.516], [3.664, 8.184, 21.045], [8.652, 7.806, 18.721], [9.917, 8.265, 17.09], [5.105, 4.684, 22.567], [7.544, 8.186, 22.504], [1.017, 4.62, 18.705], [1.957, 9.88, 18.492], [7.431, 9.173, 15.368], [-0.149, 8.183, 22.564], [4.776, 2.934, 20.755], [6.102, 5.113, 14.181], [6.252, 9.933, 22.137], [8.916, 8.184, 21.034], [6.979, 7.047, 16.43], [3.55, 4.916, 18.999], [8.409, 6.11, 12.819], [4.777, 6.434, 20.753], [3.663, 4.684, 21.046], [2.25, 9.941, 20.56], [6.043, 8.552, 18.521], [4.705, 0.354, 14.462], [5.736, 10.031, 15.983], [4.023, 5.737, 10.145], [2.802, 7.932, 9.357], [9.749, 4.422, 12.058], [6.092, 1.081, 11.654], [3.531, 5.787, 16.747], [3.791, 8.185, 12.76], [10.191, 1.233, 17.066], [7.758, 5.401, 9.295], [7.705, 9.596, 18.66], [8.912, 4.712, 15.676]]}, "run_times": ["melt and quench of 2 cells with the learned potential PET-MAD, 64 runs (156 atoms): 2,222 to 4,991 s each on 4 vCPUs (AMD EPYC, Intel Xeon).", "r²SCAN relaxation, 127 runs (156 atoms): 95 to 758 s each on 16 vCPUs (AMD EPYC, Intel Xeon).", "HSE06 single point, 4 runs (156 atoms): 324 to 595 s each on 16 vCPUs (AMD EPYC, Intel Xeon)."]}